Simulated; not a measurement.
{"formula": "Mg2WO5", "space_group": "Cmcm", "property": "effective masses", "method": {"name": "r²SCAN without spin–orbit coupling or phonons, as the bare bands' conductivity masses, averaged over each edge's carriers at 300 K", "program": "The DFT code and BoltzTraP2 26.3.1", "known_error": "In our tests against HSE06 with spin–orbit coupling, r²SCAN's mean masses were 8% off for the electrons of 12 semiconductors and 13% off for the holes of nine, which were mostly too light."}, "notes": ["A carrier's mass is the harmonic mean over directions.", "The distance to the next band is the least at one k-point, among the states within 0.1 eV of the edge.", "Spin–orbit coupling on its heavy atoms can change the masses markedly.", "Coordinates of k are in the reciprocal axes of the conventional cell.", "The remaining notes are on the crystal's structure and ground state.", "The gap in r²SCAN is typically 20 to 30% too narrow, by our tests."], "structure": {"cell": {"a": 3.805, "b": 10.061, "c": 10.003}, "sites": [["Mg", "8f", 0, 0.1425, 0.0578], ["W", "4c", 0, 0.822, 0.25], ["O", "4c", 0, 0.2836, 0.25], ["O", "8f", 0, 0.0449, 0.6242], ["O", "8f", 0, 0.2998, 0.5947]], "relaxed_in": "r²SCAN", "starting_structure": "a calculated one from the Alexandria database"}, "values": {"electron_mass_mₑ": 1.5, "electron_masses_by_direction_mₑ": {"along a": 0.85, "along b": 2.2, "along c": 2.5}, "electron_density_of_states_mass_mₑ": 1.6, "effective_density_of_conduction_states_at_300_K_per_cm3": 4.9e+19, "conduction_bottom_at": "zone-boundary point k = (0, 1, 0)", "distance_to_the_next_conduction_band_eV": 0.09, "hole_mass_mₑ": 2.0, "hole_masses_by_direction_mₑ": {"along b": 1.4, "along c": 1.6, "along a": 6.3}, "hole_density_of_states_mass_mₑ": 2.3, "effective_density_of_valence_states_at_300_K_per_cm3": 8.5e+19, "valence_top_at": "Γ", "distance_to_the_next_valence_band_eV": 0.25}, "ground_state": {"method": "r²SCAN", "program": "dft", "energy_above_hull_meV_per_atom": 74, "magnetic_order": "none"}, "run_times": {"this_property": ["r²SCAN single point with band energies, 3 runs (16 atoms, 48 k-points): from 6 s (bands at 4 k-points) to 10 s (bands at 66 k-points) on 4 vCPUs (AMD EPYC), summing to 22 s.", "r²SCAN single point with band energies, 4 runs (16 atoms, 48 k-points): from 7 s (bands at 231 k-points) to 11 s (bands at 320 k-points) on 16 vCPUs (AMD EPYC), summing to 37 s.", "BoltzTraP2, band interpolation and Boltzmann transport (16 atoms, 5 bands, 512 irreducible k-points): 22 s on 4 vCPUs (AMD EPYC).", "Together these used 13 vCPU-minutes."]}}